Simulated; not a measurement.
{"property": "capture of carriers at a defect's level", "host": "monoclinic HfO₂", "formula": "HfO2", "space_group": "P2_1/c", "defect": "In on a site of Hf next to N on a site of O", "symbol": "In_Hf–N_O", "level": "(+3/+2)", "lies_on": "site 2 of O's 2 kinds (3 Hf at a mean 2.08 Å in the crystal)", "method": "Every value is calculated by DFT, and not measured, in our plane-wave PAW DFT code. Each is under its method's name: the screened hybrid HSE06; DD-r²SCAN, which is r²SCAN with a share of 1/ε∞ = 0.22 of unscreened exact exchange; the middle-range hybrid HISS; or plain r²SCAN, whose gap is too narrow. The cell has 144 sites, on r²SCAN's lattice, with one mean-value k-point and smooth cutoffs centred on 510 eV (HSE06 and HISS) and 540 eV (DD-r²SCAN and r²SCAN). Each charge's start came from a search of many sites, shapes and spins in r²SCAN and HSE06, on an earlier build. HSE06 relaxed those starts. To find two states that a downhill path joins, one charge's structure is then given the other charge and relaxed. Each method relaxed both states at those spins, and followed each along the line through the minima, with closed shells kept unpolarised. Lower electronic states were searched for at both minima's structures, and not at the other points. The points take a looser SCF tolerance than the default, which moved a test's energy by under 0.2 meV. Where the carrier leaves its orbital on the defect, the difference of the two curves is extended as a straight line. Levels have Kumagai and Oba's correction (Phys. Rev. B 89, 195205), and count from that method's own band edges. The ions beyond the cell are added, as a second vibration that a point charge displaces, to the relaxation energies, Huang–Rhys factors, light, barriers and cross-sections. Cross-sections follow Alkauskas, Yan and Van de Walle (Phys. Rev. B 90, 075202), on each method's anharmonic curves. All take HSE06's electron–phonon coupling with the bands within 26 meV of the edge, uncorrected for the cell's charge, and a point charge's Sommerfeld factor at HSE06's harmonic mean mass. That analysis is by our own code. There is no spin–orbit coupling, dispersion term, vibrational entropy or narrowing of the gap by vibrations.", "lab_check": {"result": "This kind missed most of the marks that were set before it was compared with measurements. Only its levels passed. The figures are HSE06's, mostly for Si, Ge and GaN, and no gate oxide or silicon nitride was checked.", "levels": "Passed in HSE06 and DD-r²SCAN, and missed in the other two. 55 of 57 were found, and missed by 0.13 eV on average (10% of the gap), and by up to 0.67. DD-r²SCAN's missed by 0.13, HISS's by 0.18 and r²SCAN's by 0.28. Differences within a host missed by 0.14 eV, which is 90% of their mean size, though those over 0.2 eV had the right sign in 93% of pairs. The only three in oxides (Ga₂O₃ and ZnO) were all about 0.4 eV too shallow (34 to 71% of their depth). HSE06's gaps of GaN and AlN are 8% too narrow, and the other hybrids' 5 to 16% too wide. Oxides' gaps may be further off.", "relaxation_energies": "Missed. 20 were too large by 0.17 eV on average (53% of the measured mean), as an offset and not a factor, and the other hybrids' were larger still. In GaN about 0.07 eV of that comes from how the measured ones are defined. Changes within a host were good to 28%, and those over 0.1 eV had the right sign in 96% of pairs. Ten phonon energies were 37% too low, largely as they leave out the ions beyond the cell.", "light": "Missed. All 16 energies were too low, by 0.45 eV on average (17%; DD-r²SCAN's missed by 12% and HISS's by 11%) and by up to 1.3 in ZnO, though changes over 0.2 eV within a host all had the right sign. Ten widths in GaN were within 11% on average, but their order was unreliable.", "cross_sections": "Missed badly. 30 of 44 got a value. The 16 that release under three times their relaxation energy were off by a median factor of 10, and by up to 10⁵. The other 14 were off by a median factor of about 6,000, and by up to 10¹⁰ or more, nearly all too low, as were all 7 at attractive centres.", "barriers": "Missed. The cross-sections' own had a value for only 11, which missed by 0.02 eV on average, or as much as their size. Of the 16 classical barriers on the curves, 8 were under 0.1 eV, and the rest were 0.12 to 2.3 eV. So a high barrier or a small cross-section here doesn't show that the real capture is slow."}, "known_error": "A random sample, of 69 levels of 25 defects, was repeated in HSE06 in a cell about twice as large, at one k-point. In gaps over 2 eV the levels moved by 0.3% of the gap on average, the relaxation energies by 1.5% of their mean and the barriers by 5% of theirs. In narrower gaps those were 1.3%, 7% and 27%, the last mostly in a few cases. Cross-sections typically moved under twofold, but at worst by over 10⁵ (in Ge). By the later, fuller set of those repeats, about one in nine distances between the minima, and one in seven Huang–Rhys factors, moved by 10% or more. Searching 26 crossings in all coordinates changed their barriers by about 20% of their mean, and lowered 5 by over 0.1 eV. In a small cell, VASP's HSE06 repeated 172 sums of the two relaxation energies to 0.3% of their mean in the wider gaps, and to 0.5% in the narrower. In one more it ended in another electronic state, and was 55% higher. A barrier that rests on an extended curve is rough. Searching 61 defects again, with three times the random moves, found a lower state at 7 of their 183 stable charges (4%).", "definitions": "Q is the mass-weighted distance along the straight line from the higher charge's minimum (x = 0) to the lower's (x = 1). A charge's relaxation energy is its energy at the other's structure above its own minimum. Its phonon energy is from the cell's curvature along Q about that minimum, and its Huang–Rhys factor counts the phonons in its relaxation. A barrier on the curves is the least classical energy at which the two states meet, with the carrier at its band's edge. Tunnelling or a crossing off the line can make a real activation energy far lower, and a repulsive centre's field adds to it. Marcus's is (released − λ)²/4λ, for the mean relaxation energy λ, where the two are within twofold. A capture is inverted if it releases more than the final charge's relaxation energy. Light's energies are vertical ones, between the level and that band's edge. They're given where they lie in the gap and both charges keep the carrier on the defect, and don't show that it glows. A width is at half height, for a Gaussian. It takes one vibration along the line for all those in the cell, and so is narrower than they would give wherever soft and stiff ones both take part. A cross-section is for direct capture by many phonons alone, into one final structure, and is the coefficient over √(3kT/m), with the density-of-states mass. It leaves out capture through excited or hydrogen-like states, other vibrations, Auger capture and light, so a real one can be far larger. The carrier is taken to be in its band, though many oxides trap holes by themselves. A host's atom between the sites, with an empty site beside it, has sometimes just swung aside by about 1 Å, with its bonds whole. A small v is a vacancy.", "notes_with_values_in_HSE06_unless_they_name_another_method": ["In this host HSE06 traps a hole with no defect, about 0.11 eV from its band's edge. So a defect binds one only by as much as its level is deeper than that.", "Some of these results are doubtful; see the notes after them."], "band_gap_eV": {"HSE06": 5.72, "DD-r²SCAN": 6.58, "HISS": 6.58, "r²SCAN": 4.59}, "level_above_valence_band_eV": {"HSE06": 1.86, "DD-r²SCAN": 2.34, "HISS": 2.46, "r²SCAN": 1.06}, "distance_between_the_minima_u½Å": {"HSE06": 3.44, "DD-r²SCAN": 3.44, "HISS": 3.46, "r²SCAN": 3.37}, "longest_move_of_an_atom_Å": {"HSE06": 0.31, "DD-r²SCAN": 0.32, "HISS": 0.31, "r²SCAN": 0.31}, "part_of_each_relaxation_energy_from_ions_beyond_the_cell_eV": 0.28, "states": [{"charge": 3, "net_spin_μB": 1, "structure_in_HSE06": "One In lies on a 7-fold site of Hf, with 6 O at 2.06 to 2.26 Å. One N lies between the sites, with 2 O at 1.33 to 1.36 Å and 2 Hf at 2.43 to 2.57 Å. A 3-fold site of O is empty, 2.30 Å from the In and 2.16 Å from the N. Those two atoms are 2.93 Å apart.", "relaxation_is_a_rough_one_from_an_extended_curve_in": "r²SCAN", "relaxation_energy_eV": {"HSE06": 1.76, "DD-r²SCAN": 1.85, "HISS": 1.93, "r²SCAN": 1.6}, "phonon_energy_meV": {"HSE06": 30, "DD-r²SCAN": 30, "HISS": 31, "r²SCAN": 29}, "Huang_Rhys_factor": {"HSE06": 53.0, "DD-r²SCAN": 55.0, "HISS": 57.0, "r²SCAN": 48.0}}, {"charge": 2, "net_spin_μB": 0, "structure_in_HSE06": "One In lies on a 7-fold site of Hf, with 6 O at 2.07 to 2.27 Å. One N lies between the sites, with 2 O at 1.45 Å and 2 Hf at 2.19 to 2.50 Å. A 3-fold site of O is empty, 2.30 Å from the In and 2.14 Å from the N. Those two atoms are 3.00 Å apart.", "relaxation_energy_eV": {"HSE06": 1.77, "DD-r²SCAN": 1.82, "HISS": 1.86, "r²SCAN": 1.67}, "phonon_energy_meV": {"HSE06": 42, "DD-r²SCAN": 42, "HISS": 43, "r²SCAN": 41}, "Huang_Rhys_factor": {"HSE06": 39.0, "DD-r²SCAN": 40.0, "HISS": 40.0, "r²SCAN": 38.0}}], "electron_capture": {"reaction": "In_Hf–N_O(+3) + e⁻ → In_Hf–N_O(+2)", "centre": "attractive", "energy_released_eV": {"HSE06": 3.86, "DD-r²SCAN": 4.24, "HISS": 4.11, "r²SCAN": 3.53}, "barrier_on_the_curves_eV": {"HSE06": "not found, as the level stops moving", "DD-r²SCAN": "not found, as the level stops moving", "HISS": "not found, as the level stops moving", "r²SCAN": "not found, as the level stops moving"}, "Marcus's_barrier_eV": {"HSE06": 0.62, "DD-r²SCAN": 0.79, "HISS": 0.65, "r²SCAN": 0.55}, "emitted_light_eV": {"HSE06": 2.09, "DD-r²SCAN": 2.42, "HISS": 2.26, "r²SCAN": 1.86}, "its_width_at_0_K_eV": {"HSE06": 0.51, "DD-r²SCAN": 0.52, "HISS": 0.52, "r²SCAN": 0.51}, "absorbed_light_that_frees_the_carrier_eV": {"HSE06": 5.62, "DD-r²SCAN": 6.09, "HISS": 6.04}, "no_cross_section": "The curves give none."}, "hole_capture": {"reaction": "In_Hf–N_O(+2) + h⁺ → In_Hf–N_O(+3)", "centre": "repulsive", "energy_released_eV": {"HSE06": 1.86, "DD-r²SCAN": 2.34, "HISS": 2.46, "r²SCAN": 1.06}, "barrier_rests_on_an_extended_curve_in": "HSE06 and r²SCAN", "barrier_on_the_curves_eV": {"HSE06": 0.0, "DD-r²SCAN": 0.04, "HISS": 0.05, "r²SCAN": 0.06}, "Marcus's_barrier_eV": {"HSE06": 0.0, "DD-r²SCAN": 0.03, "HISS": 0.04, "r²SCAN": 0.05}, "emitted_light_eV": {"HSE06": 0.1, "DD-r²SCAN": 0.49, "HISS": 0.53}, "absorbed_light_that_frees_the_carrier_eV": {"HSE06": 3.63, "DD-r²SCAN": 4.16, "HISS": 4.32, "r²SCAN": 2.72}, "no_cross_section": "No usable electron–phonon coupling was obtained."}, "agreement_between_methods": {"the_level_lies": {"in the gap's lower half": "HSE06, DD-r²SCAN, HISS and r²SCAN"}, "the_electron's_capture_is": {"inverted": "HSE06, DD-r²SCAN, HISS and r²SCAN"}, "the_hole's_capture_is": {"inverted": "HSE06, DD-r²SCAN and HISS", "not inverted": "r²SCAN"}, "range_of_λ_among_the_hybrids_as_percent_of_its_mean": 7}, "atoms_in_HSE06": {"orbital_that_takes_the_carrier": "By Löwdin's projections at x = 0.5 and one k-point, which can make like atoms differ, it has 54% on N1 (mostly p), 14% on O1 (mostly p), 10% on O2 (mostly p) and 6% on Hf3 (mostly d), and 1% on the half of the atoms that is furthest from the defect.", "bonds_and_near_distances_that_change_most_Å_from_+3_to_+2": ["Hf3–N1 2.573 → 2.189", "Hf6–O1 2.502 → 2.324", "Hf5–N1 3.232 → 3.057", "O2–Hf4 2.313 → 2.176", "N1–O1 1.331 → 1.453", "Hf3–O11 2.024 → 2.122"], "columns": "atom | place at x = 0, in Å from the defect's middle | move to x = 1, in Å | moments at x = 0 and 1, in μB | Bader charges likewise", "nearest_atoms": ["In1 | -0.61 -1.17 -0.91 | 0.03 0.05 -0.02 | 0.00 0.00 | 2.02 2.02", "N1 | 0.40 1.47 -0.14 | 0.30 -0.02 0.08 | 0.57 0.00 | 0.19 -0.21", "O1 | 0.62 0.70 -1.20 | -0.08 0.04 -0.12 | 0.18 0.00 | -0.83 -0.94", "O2 | 0.94 2.69 -0.42 | -0.03 0.14 -0.04 | 0.12 0.00 | -0.88 -0.95", "O3 | -1.26 -2.52 -2.32 | 0.02 0.02 0.00 | 0.00 0.00 | -1.37 -1.37", "O4 | 1.24 -1.94 -0.44 | 0.01 0.01 0.00 | 0.00 0.00 | -1.34 -1.34", "O5 | -1.89 0.14 0.24 | 0.01 0.01 -0.02 | 0.01 0.00 | -1.39 -1.40", "O6 | -1.65 -2.56 0.38 | 0.01 0.01 -0.01 | 0.00 0.00 | -1.38 -1.39", "Hf1 | -1.05 1.37 1.81 | 0.05 0.01 -0.05 | 0.01 0.00 | 2.75 2.75", "O7 | -1.58 0.11 -2.50 | -0.06 0.01 -0.02 | 0.01 0.00 | -1.39 -1.39", "Hf2 | 2.15 -1.48 1.36 | 0.01 0.00 -0.01 | 0.00 0.00 | 2.73 2.73", "O8 | -0.09 0.35 3.35 | 0.01 0.01 -0.02 | 0.00 0.00 | -1.38 -1.38", "O9 | 0.69 2.42 2.15 | -0.01 0.05 0.03 | 0.01 0.00 | -1.35 -1.34", "O10 | -1.70 2.77 0.36 | 0.00 0.00 -0.02 | 0.02 0.00 | -1.39 -1.40", "Hf3 | 2.66 1.61 -1.36 | -0.14 -0.06 0.09 | 0.01 0.00 | 2.74 2.72", "Hf4 | -0.67 4.30 -0.85 | 0.01 -0.01 0.00 | 0.02 0.00 | 2.76 2.76", "Hf5 | 1.95 3.84 1.41 | -0.01 0.00 -0.03 | 0.01 0.00 | 2.78 2.78", "Hf6 | -0.14 1.27 -3.51 | 0.01 0.00 0.03 | 0.01 0.00 | 2.77 2.77", "O11 | 4.03 2.78 -2.29 | -0.05 -0.03 0.04 | 0.00 0.00 | -1.39 -1.41"]}, "curves_in_HSE06": {"columns": "x | Q in u½Å | the cell's energy in eV above its own minimum, of In_Hf–N_O(+3) | of In_Hf–N_O(+2). Brackets mark a point that the curve leaves out, as one charge's electrons are changing their state there or before it, and a dash one that wasn't obtained.", "points": ["-1.33 | -4.57 | 2.623 | (4.767)", "-1.01 | -3.49 | 1.433 | (3.656)", "-0.69 | -2.39 | 0.626 | 2.824", "-0.33 | -1.14 | 0.134 | 2.106", "0.00 | 0.00 | 0.000 | 1.485", "0.25 | 0.86 | 0.079 | 0.984", "0.50 | 1.72 | 0.331 | 0.504", "0.75 | 2.58 | 0.789 | 0.142", "1.00 | 3.44 | 1.481 | 0.000", "1.25 | 4.32 | (2.389) | 0.177", "1.46 | 5.04 | – | 0.619", "1.68 | 5.79 | – | 1.415", "1.91 | 6.56 | – | 2.613"]}, "host_crystal": {"primitive_cell_Å": ["5.1136 0.0000 -0.0068", "0.0000 5.1816 0.0000", "-0.8647 0.0000 5.2237"], "supercell_matrix": [[-1, 2, -1], [1, 2, 1], [2, -1, -1]], "nearest_image_Å": 12.4, "means_over_directions_in_r²SCAN": {"optical_permittivity": 4.55, "static_permittivity": 17.6, "mean_longitudinal_optical_phonon_meV": 83}, "masses_of_one_band_and_valley_in_HSE06": {"electron": {"density_of_states": 1.6, "harmonic_mean": 1.3}, "hole": {"density_of_states": 3.1, "harmonic_mean": 2.7}}}, "notes_on_the_results": {"notes_with_values_in_HSE06_unless_they_name_another_method": ["In In_Hf–N_O(+3), N has left its site.", "This In_Hf–N_O(+2) lies 0.22 eV above the lowest that was found at that charge, and so is metastable. The level between the two charges' lowest states is at 1.65 eV from the valence band's edge.", "In In_Hf–N_O(+2), N has left its site.", "In_Hf–N_O(+2) is never the lowest charge (a negative U), by at least 0.03 eV: +3 and +1 are equal at 1.61 eV from the valence band's edge.", "In HSE06, DD-r²SCAN, HISS and r²SCAN the level stops moving along the line before it reaches the conduction band. An excited state, which an extended curve may follow, or other motions could still take it there, so this doesn't show that electrons are captured slowly."]}, "run_times": ["HSE06 relaxation and search for lower electronic states in our DFT code, 4 runs (144 atoms): 32 to 42 s each on one H100.", "HSE06 in our DFT code: both charges' relaxations, the points of both curves, and the searches for lower electronic states (144 atoms): 243 s on one H100.", "HSE06 relaxation of the perfect supercell, and band edges in the primitive cell, in our DFT code (144 atoms): 19 s on one H200.", "HSE06 electron–phonon couplings with the band edges in our DFT code (144 atoms): 168 s on one H100.", "DD-r²SCAN in our DFT code: both charges' relaxations, the points of both curves, and the searches for lower electronic states (144 atoms): 284 s on one H100.", "DD-r²SCAN relaxation of the perfect supercell, and band edges in the primitive cell, in our DFT code (144 atoms): 17 s on one H200.", "HISS in our DFT code: both charges' relaxations, the points of both curves, and the searches for lower electronic states (144 atoms): 317 s on one H100.", "HISS relaxation of the perfect supercell, and band edges in the primitive cell, in our DFT code (144 atoms): 49 s on one H200.", "r²SCAN in our DFT code: both charges' relaxations, the points of both curves, and the searches for lower electronic states (144 atoms): 1,564 s on 32 vCPUs (AMD EPYC 9755).", "r²SCAN relaxation of the perfect supercell, and band edges in the primitive cell, in our DFT code (144 atoms): 20 s on 32 vCPUs (AMD EPYC)."]}